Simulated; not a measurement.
{"formula": "Ce3MnBi5", "space_group": "P6_3/mcm", "property": "optical response and colour of a metal", "method": {"name": "r²SCAN+rVV10", "program": "dft", "known_error": "In our tests on 21 metals, its reflectance near 633 nm missed the measured one by 4 percentage points in the median, but by 19 to 28 in copper, TiN and AuAl₂, and in an earlier test by 38 in VN."}, "notes": ["The spectrum is that of independent particles, without local fields or spin–orbit coupling. The free electrons' damping isn't calculated, but taken as 0.1 eV. The transitions between bands are smeared by 0.1 eV, and their lifetimes, which would smooth peaks and dips, are left out.", "A reflectance is a flat surface's at normal incidence, and the colour is that of its mirror reflection in daylight. They and ε are means over polarisations. The film is free-standing and has that mean ε, and the sunlight is AM1.5G. The sphere is far smaller than the wavelength, and a value for a range is a mean over photon energy. The dip is the lowest clear local minimum from 390 to 750 nm, and its place is only rough.", "These are the figures of the magnetic order that is given, and can change much with that order. The plasma energy and colour can be far off if the moments are false. Correlation, which makes the electrons of a narrow f band heavier, is left out, so the real plasma energies are probably lower. r²SCAN+rVV10 misplaces the f levels of Ce, so the transitions from or to them are unreliable.", "The lowest plasmon is taken as the first energy at which ε₁ rises through zero with an ε₂ under 2, or under 5 if that zero is sharp. The strongest peak of energy loss can lie far higher. Over 8 eV ε₁ often grazes zero, so the plasmon can be many eV wide, and another zero could have counted. Its energy hasn't been tested against measurement.", "The remaining notes are on the crystal's structure and ground state.", "r²SCAN leaves the 4f electron of trivalent Ce at the Fermi level, which can make an insulator a metal. A partly filled 4f shell has several states in r²SCAN, and a calculation can end in one that is up to 0.1 eV per atom above the lowest.", "r²SCAN+rVV10 can give a metal moments that are too large, or that the real one lacks, and can choose the wrong order."], "structure": {"cell": {"a": 9.625, "c": 6.433}, "sites": [["Ce", "6g", 0.3799, 0, 0.25], ["Mn", "2b", 0, 0, 0], ["Bi", "4d", "1/3", "2/3", 0], ["Bi", "6g", 0.7431, 0, 0.25]], "relaxed_in": "r²SCAN+rVV10", "starting_structure": "a measured one from the Crystallography Open Database"}, "values": {"unscreened_plasma_energy_of_free_electrons_eV": 3.01, "least_unscreened_plasma_energy_over_polarisations_eV": 2.12, "polarisation_of_plasmon_and_onset": "along c", "lowest_plasmon_eV": 14.49, "interband_onset_eV": null, "reflectance_percent": {"450 nm": 48, "550 nm": 52, "633 nm": 53, "650 nm": 53}, "permittivity_at_633_nm": {"ε1": 2.9, "ε2": 22}, "dip_in_reflectance": {"wavelength_nm": 440, "reflectance_percent": 48}, "interband_ε2": {"0.5 eV": 44, "0.75 eV": 36, "1 eV": 22, "1.25 eV": 22, "1.5 eV": 24, "2 eV": 21, "3 eV": 16, "5 eV": 8.7}, "colour_CIELAB": {"L*": 77, "a*": 0, "b*": 4, "C*": 4}, "sunlight_absorbed_by_an_opaque_piece_percent": 46, "daylight_through_a_10_nm_film_percent": 24, "width_of_hyperbolic_range_eV": 0.0, "absorption_of_a_small_sphere_in_water_um2_per_um3": {"400 to 700 nm": 14, "700 to 1350 nm": 5.1}, "mean_interband_ε2_from_800_to_2500_nm": 27}, "ground_state": {"method": "r²SCAN+rVV10", "program": "dft", "energy_above_hull_meV_per_atom": 25, "magnetic_order": "ferromagnetic"}, "notes_on_the_results": {"notes": ["The free electrons' plasma energy is 3.01 eV (2.1 across c and 4.3 along c). The plasmon is given for light polarised along c, where the crystal conducts best. That polarisation's ε₁ first rises through zero at 1.42 eV, but with an ε₂ of 25 that is too damped to count as a plasmon. The lowest zero that is sharp, or has little loss, is the plasmon at 14.49 eV.", "For light polarised along c, the ε₂ of the transitions between bands is already over 1 at 0.3 eV, the lowest energy that is looked at, so no onset is given. A clear window, in which it stays under 1 just above the plasmon, is looked for only where the plasmon lies under 5 eV.", "At 633 nm, by axis, ε is 6.4 + 21i across c and −4.0 + 24i along c. Depending on the polarisation, it reflects 50% across c and 60% along c, a contrast of 9 points by the unrounded values.", "The absorption of a small sphere of it in water has no strong, clear peak between 0.5 and 5 eV, but rises to 61 μm² per μm³ by 5 eV. The sphere's plasmon needs ε₁ near −3.5 and a small ε₂.", "From 1.81 eV to 3.51 eV, ε₁ is negative for one polarisation and positive for another, and that is the widest of several such stretches. But to count as hyperbolic it has to be larger in size than ε₂ in both, and no such range is 0.05 eV wide. Within that stretch it comes nearest at 2.12 eV, where ε is 4.6 + 21i across c and −4.3 + 20i along c."]}, "run_times": {"this_property": ["r²SCAN+rVV10 single point with independent-particle optics (18 atoms, 200 k-points, 222 empty bands, k·p interpolation between the k-points, spin-polarised): 3.1 h on 16 vCPUs (AMD EPYC)."]}}